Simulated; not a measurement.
{"material": "amorphous LaAlO₃", "defect": "interstitial N", "method": "These results are calculated by density functional theory, in the hybrid HSE06 unless a key names another functional. The film is modelled by 6 periodic cells, with no surface, which were chosen from 8 for a low energy and a wide gap. First the learned potential PET-MAD-S 1.6 quenched them from the melt at about 60 K/ps, with springs to keep hot anions from pairing. r²SCAN then aged each by keeping whichever of over 100 local disturbances lowered it, and r²SCAN+rVV10 relaxed it to zero stress. Plain r²SCAN then relaxed its atoms once more. Each site is a random hollow of a cell. The film only relaxes about the defect, and isn't melted or annealed with it, so an impurity that was there during growth may be bonded otherwise. The search can move the defect by a bond or more, and to another place at each charge. Our plane-wave PAW DFT code relaxed each charge at fixed volume and spin, first in r²SCAN (500 eV) from distorted starts and from the neighbouring charges' structures, and then in HSE06 (450 eV) from the best of those, at the k-point (¼, ¼, ¼), with Γ too for the band edges. Spin–orbit coupling and zero-point motion are left out. Charged cells have Kumagai and Oba's correction, and vertical levels that of Gake et al., both in our own code, with the film's dielectric constants from perturbation theory in r²SCAN, at Γ in one to three of its cells. A carrier that is trapped away from the defect gets a point charge of its own, even in a neutral cell. With a distant carrier the correction is rough, and can be off by more than the error stated below.", "known_error": "In our tests, mostly on vacancies, H and main-group guests in oxides and nitrides, a site's thermodynamic level in HSE06 moved by 0.05 eV in VASP at the same structures (root mean square), by 0.2 in a cell four times as large, and by 0.2 with 60% more starts, which moved a mean of six sites by 0.1. Most hardly moved, and a few by 1 eV or more. Those starts moved HSE06's vertical levels by 0.4 eV, and formation energies in both HSE06 and r²SCAN by 0.2, apart from two sites in Si₃N₄. Where we compared them, HSE06's gaps of such cells lay from about 1.5 eV under measured ones (SiO₂ and AlN) to about 1 over (Nb₂O₅), so whether a level near an edge is in a real film's gap isn't settled.", "check_against_measurements": "In HSE06, eleven vertical levels in amorphous oxides were 0.9 eV from measured absorption, photoemission and detrapping energies (root mean square), which misses our bar of 0.6, though an absorption also has the attraction that these leave out. The error in a change was 1.2 eV, against 2.1 for predicting none. HSE06's thermodynamic levels in two silicate glasses failed against redox potentials in melts: under 80% of pairs were in order, and changes were worse than predicting none. A melt compensates each charge and these cells don't, and the errors follow the defect's charge, by about 1 eV for each unit.", "definitions": "A level is the Fermi level at which two relaxed charges are equal in energy, whatever barrier lies between them. A vertical level keeps the atoms of its first charge, and has no attraction between electron and hole. Each method's edges are its own highest filled and lowest empty levels of the same cell with nothing added. They can be tail states, and they and the film's own traps can lie on the miscoordinated atoms that a fast quench leaves. U is the level at which a charge gains an electron less that at which it loses one. It is given only at sites where every carrier is on or beside the defect, so its mean needn't be the difference of the mean levels. A carrier counts as spread if under about half of it lies in a sphere of 15 atoms' volume. So small a cell can't hold a shallow, hydrogen-like state. A state with no unpaired electron is spin-restricted. Each method has its own state of each charge, which is the lowest that it found, except that one with a spread carrier has to be 0.7 eV lower to count, and one with a carrier trapped elsewhere 0.5 eV. Charges that weren't tried can be lower, as the film itself can trap further carriers. A bond is any contact within 0.45 Å of the covalent radii's sum that no third atom bridges at over 80°. But two cations, or two anions, that have two N or O neighbours in common count as bonded only if they share a filled orbital near the gap. Formation energies have the Fermi level at the method's own valence edge, and exchange atoms with N₂ molecules. They leave out what the glass itself gained, where undoing the defect shows a gain.", "charges_tried": ["+1", "0", "−1", "−2", "−3"], "sites": 6, "levels": [{"charges": "+1/0", "above_valence_edge_in_hse06_ev": {"mean": 2.22, "standard_deviation": 0.46, "sites": 6}, "below_conduction_edge_in_hse06_ev": {"mean": 3.04, "standard_deviation": 0.45, "sites": 6}, "above_valence_edge_by_site_in_hse06_ev": [1.6, 2.94, 2.03, 2.28, 2.01, 2.48], "above_valence_edge_in_r2scan_ev": {"mean": 1.41, "standard_deviation": 0.44, "sites": 6}}, {"charges": "0/−1", "above_valence_edge_in_hse06_ev": {"mean": 2.69, "standard_deviation": 0.35, "sites": 6}, "below_conduction_edge_in_hse06_ev": {"mean": 2.58, "standard_deviation": 0.31, "sites": 6}, "above_valence_edge_by_site_in_hse06_ev": [2.85, 2.66, 2.96, 3.02, 2.57, 2.06], "above_valence_edge_in_r2scan_ev": {"mean": 1.84, "standard_deviation": 0.42, "sites": 6}}, {"charges": "−1/−2", "above_valence_edge_in_hse06_ev": {"mean": 3.44, "standard_deviation": 0.37, "sites": 6}, "below_conduction_edge_in_hse06_ev": {"mean": 1.82, "standard_deviation": 0.36, "sites": 6}, "above_valence_edge_by_site_in_hse06_ev": [3.94, 3.37, 3.13, 3.8, 2.99, 3.44], "above_valence_edge_in_r2scan_ev": {"mean": 2.45, "standard_deviation": 0.38, "sites": 6}, "notes_on_hse06": ["At 1 of the 6 sites neither charge is the lowest anywhere in the gap."]}, {"charges": "−2/−3", "above_valence_edge_in_hse06_ev": {"mean": 2.83, "standard_deviation": 0.26, "sites": 6}, "below_conduction_edge_in_hse06_ev": {"mean": 2.44, "standard_deviation": 0.27, "sites": 6}, "above_valence_edge_by_site_in_hse06_ev": [2.69, 2.45, 2.78, 3.12, 3.12, 2.83], "above_valence_edge_in_r2scan_ev": {"mean": 2.11, "standard_deviation": 0.23, "sites": 6}}, {"charges": "+1/−1", "above_valence_edge_in_hse06_ev": {"mean": 2.45, "standard_deviation": 0.24, "sites": 6}, "below_conduction_edge_in_hse06_ev": {"mean": 2.81, "standard_deviation": 0.18, "sites": 6}, "above_valence_edge_by_site_in_hse06_ev": [2.22, 2.8, 2.5, 2.65, 2.29, 2.27], "above_valence_edge_in_r2scan_ev": {"mean": 1.62, "standard_deviation": 0.25, "sites": 6}}, {"charges": "−1/−3", "above_valence_edge_in_hse06_ev": {"mean": 3.14, "standard_deviation": 0.21, "sites": 6}, "below_conduction_edge_in_hse06_ev": {"mean": 2.13, "standard_deviation": 0.21, "sites": 6}, "above_valence_edge_by_site_in_hse06_ev": [3.32, 2.91, 2.95, 3.46, 3.05, 3.14], "above_valence_edge_in_r2scan_ev": {"mean": 2.28, "standard_deviation": 0.23, "sites": 6}}, {"charges": "0/−3", "above_valence_edge_in_hse06_ev": {"mean": 2.99, "standard_deviation": 0.21, "sites": 6}, "below_conduction_edge_in_hse06_ev": {"mean": 2.28, "standard_deviation": 0.18, "sites": 6}, "above_valence_edge_by_site_in_hse06_ev": [3.16, 2.83, 2.96, 3.31, 2.89, 2.78], "above_valence_edge_in_r2scan_ev": {"mean": 2.13, "standard_deviation": 0.22, "sites": 6}}], "vertical_levels": [{"from_charge": "+1", "to_charge": "0", "above_valence_edge_in_hse06_ev": {"mean": 3.89, "standard_deviation": 0.91, "sites": 3}, "below_conduction_edge_in_hse06_ev": {"mean": 1.35, "standard_deviation": 0.87, "sites": 3}, "above_valence_edge_by_site_in_hse06_ev": [3.11, 4.89, null, null, 3.65, null], "notes_on_hse06": ["At 3 of the 6 sites there is no value, as a carrier lay away from the defect, the orbital nearest the gap wasn't the defect's, the changed state wasn't found on it, or a calculation failed. The mean leaves such sites out."]}, {"from_charge": "0", "to_charge": "+1", "above_valence_edge_in_hse06_ev": {"mean": 0.51, "standard_deviation": 0.4, "sites": 6}, "below_conduction_edge_in_hse06_ev": {"mean": 4.76, "standard_deviation": 0.4, "sites": 6}, "above_valence_edge_by_site_in_hse06_ev": [0.58, 0.66, 0.54, 0.47, 1.0, -0.22], "notes_on_hse06": ["At 1 of the 6 sites it lies within the valence band."]}, {"from_charge": "0", "to_charge": "−1", "above_valence_edge_in_hse06_ev": {"mean": 4.5, "standard_deviation": 0.19, "sites": 6}, "below_conduction_edge_in_hse06_ev": {"mean": 0.76, "standard_deviation": 0.21, "sites": 6}, "above_valence_edge_by_site_in_hse06_ev": [4.52, 4.62, 4.56, 4.4, 4.73, 4.18]}, {"from_charge": "−1", "to_charge": "0", "above_valence_edge_in_hse06_ev": {"mean": 0.76, "standard_deviation": 0.46, "sites": 6}, "below_conduction_edge_in_hse06_ev": {"mean": 4.51, "standard_deviation": 0.42, "sites": 6}, "above_valence_edge_by_site_in_hse06_ev": [0.92, 0.74, 0.47, 1.58, 0.54, 0.28]}, {"from_charge": "−2", "to_charge": "−1", "above_valence_edge_in_hse06_ev": {"mean": 0.78, "standard_deviation": 0.31, "sites": 6}, "below_conduction_edge_in_hse06_ev": {"mean": 4.49, "standard_deviation": 0.3, "sites": 6}, "above_valence_edge_by_site_in_hse06_ev": [0.82, 0.73, 0.43, 1.25, 0.95, 0.46]}, {"from_charge": "−2", "to_charge": "−3", "above_valence_edge_in_hse06_ev": {"mean": 4.48, "standard_deviation": 0.14, "sites": 6}, "below_conduction_edge_in_hse06_ev": {"mean": 0.79, "standard_deviation": 0.2, "sites": 6}, "above_valence_edge_by_site_in_hse06_ev": [4.57, 4.54, 4.32, 4.35, 4.41, 4.67]}, {"from_charge": "−3", "to_charge": "−2", "above_valence_edge_in_hse06_ev": {"mean": 1.37, "standard_deviation": 0.37, "sites": 6}, "below_conduction_edge_in_hse06_ev": {"mean": 3.89, "standard_deviation": 0.37, "sites": 6}, "above_valence_edge_by_site_in_hse06_ev": [1.09, 1.02, 1.19, 1.84, 1.85, 1.25]}], "u_by_charge_in_hse06_ev": {"0": {"mean": 0.46, "standard_deviation": 0.67, "sites": 6}, "−1": {"mean": 0.76, "standard_deviation": 0.44, "sites": 6}, "−2": {"mean": -0.61, "standard_deviation": 0.47, "sites": 6}}, "states_in_hse06": [{"charge": "+1", "sites_by_where_its_carriers_lie": {"on or beside the defect": 6}, "sites_where_it_is_the_lowest_of_the_charges_tried_somewhere_in_the_gap": 6, "sites_by_unpaired_electrons": {"0": 5, "2": 1}, "sites_by_element_with_most_spin": {"N": 1}, "sites_with_a_new_bond_between_anions": {"N–O": 6}, "spin_on_the_added_N_where_the_state_has_unpaired_electrons": {"mean": 1.29, "sites": 1}, "bonds_of_the_added_N": {"La": {"mean_number": 2.0, "mean_length_angstrom": 2.63}, "O": {"mean_number": 1.5, "mean_length_angstrom": 1.38}, "Al": {"mean_number": 0.2, "mean_length_angstrom": 2.02}}, "formation_energy_in_hse06_ev": {"mean": 0.93, "standard_deviation": 0.29, "sites": 6}, "formation_energy_in_r2scan_ev": {"mean": 1.63, "standard_deviation": 0.28, "sites": 6}}, {"charge": "0", "sites_by_where_its_carriers_lie": {"on or beside the defect": 6}, "sites_where_it_is_the_lowest_of_the_charges_tried_somewhere_in_the_gap": 4, "sites_by_unpaired_electrons": {"1": 6}, "sites_by_element_with_most_spin": {"N": 6}, "sites_with_a_new_bond_between_anions": {"N–O": 6}, "spin_on_the_added_N_where_the_state_has_unpaired_electrons": {"mean": 0.7, "standard_deviation": 0.04, "sites": 6}, "bonds_of_the_added_N": {"La": {"mean_number": 2.2, "mean_length_angstrom": 2.54}, "O": {"mean_number": 1.0, "mean_length_angstrom": 1.35}, "Al": {"mean_number": 0.3, "mean_length_angstrom": 1.98}}, "formation_energy_in_hse06_ev": {"mean": 3.15, "standard_deviation": 0.29, "sites": 6}, "formation_energy_in_r2scan_ev": {"mean": 3.03, "standard_deviation": 0.28, "sites": 6}}, {"charge": "−1", "sites_by_where_its_carriers_lie": {"on or beside the defect": 6}, "sites_where_it_is_the_lowest_of_the_charges_tried_somewhere_in_the_gap": 5, "sites_by_unpaired_electrons": {"0": 6}, "sites_with_a_new_bond_between_anions": {"N–O": 6}, "bonds_of_the_added_N": {"La": {"mean_number": 2.2, "mean_length_angstrom": 2.6}, "O": {"mean_number": 1.0, "mean_length_angstrom": 1.5}, "Al": {"mean_number": 1.0, "mean_length_angstrom": 1.9}}, "formation_energy_in_hse06_ev": {"mean": 5.83, "standard_deviation": 0.27, "sites": 6}, "formation_energy_in_r2scan_ev": {"mean": 4.87, "standard_deviation": 0.29, "sites": 6}}, {"charge": "−2", "sites_by_where_its_carriers_lie": {"on or beside the defect": 6}, "sites_where_it_is_the_lowest_of_the_charges_tried_somewhere_in_the_gap": 1, "sites_by_unpaired_electrons": {"1": 6}, "sites_by_element_with_most_spin": {"N": 6}, "spin_on_the_added_N_where_the_state_has_unpaired_electrons": {"mean": 0.82, "standard_deviation": 0.06, "sites": 6}, "bonds_of_the_added_N": {"La": {"mean_number": 2.0, "mean_length_angstrom": 2.51}, "Al": {"mean_number": 1.3, "mean_length_angstrom": 1.92}}, "formation_energy_in_hse06_ev": {"mean": 9.28, "standard_deviation": 0.38, "sites": 6}, "formation_energy_in_r2scan_ev": {"mean": 7.32, "standard_deviation": 0.44, "sites": 6}}, {"charge": "−3", "sites_where_it_is_the_lowest_of_the_charges_tried_somewhere_in_the_gap": 6, "sites_by_unpaired_electrons": {"0": 6}, "bonds_of_the_added_N": {"La": {"mean_number": 2.7, "mean_length_angstrom": 2.52}, "Al": {"mean_number": 1.3, "mean_length_angstrom": 1.82}}, "formation_energy_in_hse06_ev": {"mean": 12.11, "standard_deviation": 0.38, "sites": 6}, "formation_energy_in_r2scan_ev": {"mean": 9.43, "standard_deviation": 0.45, "sites": 6}}], "film": {"cells": 6, "atoms_in_a_cell": {"Al": 21, "La": 21, "O": 63}, "atoms_of_all_its_cells_by_number_of_bonds_in_r2scan": {"Al": {"4": 109, "5": 17}, "La": {"5": 3, "6": 33, "7": 62, "8": 23, "9": 5}, "O": {"3": 127, "4": 239, "5": 12}}, "density_in_r2scan_rvv10_g_per_cm3": 4.96, "static_dielectric_constant_in_r2scan": 16.1, "electronic_dielectric_constant_in_r2scan": 3.51, "gap_in_hse06_ev": 5.27, "gap_in_r2scan_ev": 4.18, "cells_found_to_trap_one_hole_stably_with_nothing_added_in_hse06": "6 of 6", "level_of_that_hole_above_valence_edge_in_hse06_ev": {"mean": 0.91, "standard_deviation": 0.12, "sites": 6}, "cells_found_to_trap_one_electron_stably_with_nothing_added_in_hse06": "6 of 6", "level_of_that_electron_above_valence_edge_in_hse06_ev": {"mean": 4.81, "standard_deviation": 0.15, "sites": 6}}, "run_times": ["a batch of r²SCAN relaxations in our DFT code, 227 runs (105 to 106 atoms): 17 to 1,532 s each on 16 vCPUs (AMD EPYC, Intel Xeon).", "a batch of r²SCAN single points in our DFT code, 6 runs (105 atoms): 11 to 14 s each on 16 vCPUs (AMD EPYC).", "a batch of HSE06 relaxations in our DFT code, 51 runs (2 to 106 atoms): 13 to 1,556 s each on 16 vCPUs (AMD EPYC).", "a batch of HSE06 single points in our DFT code, 12 runs (105 to 106 atoms): 31 to 1,775 s each on 16 vCPUs (AMD EPYC)."]}